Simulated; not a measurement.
{"formula": "CuGaI3Br", "space_group": "P1", "property": "band gap", "method": {"name": "HSE06, without phonons or spin–orbit coupling, but for the values that name the coupling", "program": "dft", "known_error": "In our tests on 80 compounds of Cu or Ag, HSE06 missed the measured gap by 0.35 eV on average, and was usually too narrow."}, "notes": ["The change that spin–orbit coupling makes to the gap is from HSE06 made self-consistent with it.", "Coordinates of k are in the reciprocal axes of the conventional cell.", "The remaining notes are on the crystal's structure and ground state.", "r²SCAN binds monovalent Cu in halides too weakly against divalent Cu and the metal, by 0.3 to 0.5 eV for each Cu atom in our tests against measurement. So it makes the real CuCl, CuBr and CuI unstable, and halides with less Cu too stable."], "values": {"band_gap_eV": 2.99, "gap_type": "indirect", "valence_top_at": "Γ", "conduction_bottom_at": "zone-boundary point k = (0.5, 0.5, −0.5)", "least_direct_gap_eV": 3.04, "least_direct_gap_at": "Γ", "band_gap_with_spin_orbit_eV": 2.77, "least_direct_gap_with_spin_orbit_eV": 2.81}, "structure": {"cell": {"a": 5.954, "b": 6.022, "c": 6.995, "alpha": 115.35, "beta": 114.37, "gamma": 89.74}, "sites": [["Cu", "1a", 0, 0, 0], ["Ga", "1a", 0.2424, 0.7493, 0.5073], ["I", "1a", 0.3762, 0.3772, 0.2516], ["I", "1a", 0.6135, 0.129, 0.7582], ["I", "1a", 0.8628, 0.8644, 0.246], ["Br", "1a", 0.1309, 0.644, 0.7527]], "relaxed_in": "r²SCAN+rVV10", "starting_structure": "a calculated one from the Open Quantum Materials Database"}, "ground_state": {"method": "r²SCAN+rVV10", "program": "dft", "energy_above_hull_meV_per_atom": 4, "band_gap_eV": 2.03, "band_gap_with_spin_orbit_eV": 1.91, "magnetic_order": "none"}, "run_times": {"this_property": ["HSE06 single point (6 atoms, 4×4×4 k-mesh): 30 s on 16 vCPUs (Intel Xeon).", "HSE06 single point with band energies (6 atoms, 3×3×3 k-mesh, bands at 3 k-points): 12 s on 16 vCPUs (Intel Xeon).", "HSE06+SOC single point with band energies (6 atoms, 3×3×3 k-mesh, bands at 3 k-points): 93 s on 16 vCPUs (Intel Xeon).", "Together these used 36 vCPU-minutes."]}}